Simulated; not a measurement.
{"formula": "CaPb2SnCl8", "space_group": "P2/m", "property": "refractive index and optical absorption", "method": {"name": "r²SCAN with spin–orbit coupling, by independent particles, with the shift that would give HSE06's gap without the coupling, and without excitons, local fields or phonons", "program": "dft", "known_error": "In our tests it missed 15 measured gaps of compounds of Tl, Pb or Bi by 0.4 eV on average, mostly too low, and eight refractive indices were 4% too high."}, "notes": ["Each transition is smeared by 0.1 eV, which limits how well an onset is placed.", "In our tests on five halides of Tl or Pb, HSE06's gap with the coupling was 0.4 to 1.0 eV narrower than the measured one.", "The remaining notes are on the crystal's structure and ground state.", "Without spin–orbit coupling, the gap in r²SCAN+rVV10 of a halide of Tl or Pb is typically about 10% too narrow.", "With spin–orbit coupling a gap in r²SCAN+rVV10 is usually too narrow, so it needn't be nearer the real one than the gap without."], "structure": {"cell": {"a": 6.422, "b": 8.576, "c": 6.568, "beta": 90.06}, "sites": [["Ca", "1a", 0, 0, 0], ["Pb", "2l", 0.5, 0.2466, 0.5], ["Sn", "1b", 0, 0.5, 0], ["Cl", "2m", 0.2405, 0, 0.6568], ["Cl", "2n", 0.2469, 0.5, 0.6468], ["Cl", "4o", 0.2397, 0.2421, 0.1411]], "relaxed_in": "r²SCAN+rVV10", "starting_structure": "a calculated one from the Alexandria database"}, "values": {"refractive_index_at_long_wavelengths": 2.0, "electronic_permittivity": 4.01, "refractive_index_at_589_nm": 2.09, "refractive_index_at_589_nm_by_polarisation": {"at 24° from c": 2.07, "at 23° from a": 2.09, "along b": 2.11}, "birefringence_at_long_wavelengths": 0.044, "birefringence_at_589_nm": 0.037, "abbe_number": 15, "onset_of_direct_absorption_at_1_per_μm_eV": 3.47, "onset_above_band_gap_eV": 0.31, "onset_of_direct_absorption_at_10_per_μm_eV": 3.82, "direct_absorption_at_589_nm_per_μm": 0, "efficiency_of_an_ideal_solar_cell_0.5_μm_thick_by_direct_absorption_percent": 1.3}, "ground_state": {"method": "r²SCAN+rVV10", "program": "dft", "energy_above_hull_meV_per_atom": 61, "magnetic_order": "none"}, "notes_on_the_results": {"notes": ["Every transition is moved up by 0.49 eV, which without the coupling would make the least direct gap 4.05 eV, as in HSE06. The coupling narrows r²SCAN's least direct gap by 0.58 eV, to 2.98 eV, which the shift makes 3.47 eV. It narrows r²SCAN's band gap by 0.56 eV, and the same change turns the 3.72 eV in HSE06 into 3.16 eV.", "The polarisations' onsets lie close together: their spread, from where one reaches 1 per μm to where all do, is 0.02 eV.", "Up to 10 eV, the mean ε₂, smoothed by 0.1 eV, has peaks of 1.5 at 4.0 eV, 4.0 at 4.8 eV, 5.4 at 5.9 eV and 5.1 at 6.8 eV.", "Sunlight (AM1.5G) offers 1.2 mA/cm² above the band gap of 3.16 eV, of which a film 500 nm thick on a mirror, with no reflection at its front, absorbs 0.5 by direct transitions. With only the radiative loss of a perfect absorber with that gap, a film's efficiency would be 1.3%. With so indirect a gap a real film also absorbs with a phonon's help, as silicon does, and could be far more efficient.", "Without the coupling, by the same functional and shift, absorption would reach 1 per μm at 4.05 eV, which is 0.33 eV above its band gap of 3.72 eV; the index at 589 nm would be 2.04; the Abbe number would be 18.3; a film's efficiency would be 0.0%."]}, "run_times": {"this_property": ["r²SCAN single point, 2 runs (12 atoms): 10 s (36 k-points) and 22 s (96 k-points) on 4 vCPUs (Intel Xeon).", "r²SCAN single point with band energies, 2 runs (12 atoms, 36 k-points): 12 s (bands at 41 k-points) and 19 s (bands at 90 k-points) on 16 vCPUs (Intel Xeon).", "r²SCAN single point with band energies, 2 runs (12 atoms, 36 k-points): 12 s (bands at 10 k-points) and 19 s (bands at 30 k-points) on 4 vCPUs (Intel Xeon).", "HSE06 single point with band energies (12 atoms, 16 k-points, bands at 9 k-points): 21 s on 16 vCPUs (Intel Xeon).", "r²SCAN+SOC single point with band energies (12 atoms, 36 k-points, with a search for the band edges over many further k-points): 19 s on 16 vCPUs (Intel Xeon).", "r²SCAN+SOC single point with independent-particle optics (12 atoms, 36 k-points, 972-point k-mesh for the optics, 246 bands): 10 min on 16 vCPUs (Intel Xeon).", "r²SCAN single point with independent-particle optics (12 atoms, 36 k-points, 972-point k-mesh for the optics, 123 bands): 71 s on 16 vCPUs (Intel Xeon).", "r²SCAN single point with independent-particle optics (12 atoms, 54 k-points, 123 bands, k·p interpolation between the k-points): 98 s on 4 vCPUs (Intel Xeon).", "Together these used 3.6 vCPU-hours."]}}